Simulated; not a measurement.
{"formula": "AgBi4F13", "space_group": "I-4", "property": "point defect", "of": {"defect": "Cr on Bi's site"}, "method": {"name": "r²SCAN supercell at one k-point, searched from several starting structures in PBEsol, corrected for its size, and set against HSE06's band edges", "program": "VASP 6.6.1, with our DFT code for the band edges and the permittivity, and pydefect 0.10.1 for the correction", "known_error": "Twenty-nine levels of Ti to Cu, nearly all in tetrahedral semiconductors, were 0.2 eV from measured ones on average, but both in gaps of over 3.5 eV were 0.8 too high; formation energies were 0.5 eV off for Schottky and Frenkel pairs, nearly all in halides, and a like calculation of neutral oxygen vacancies was 0.8 eV off."}, "notes": ["Charges from +3 to +1 were calculated, in a supercell of 72 atoms whose images lie 10.9 Å apart. There, at one mean-value k-point, away from Γ, VASP relaxed 14 defect structures with PBEsol, and then, with r²SCAN, the best at each charge that the defect held. A relaxation stops, often at its first step in the second functional, once it is predicted to gain under 4 meV more in the first or 8 meV in the second, and that gain is counted. One that runs out of steps may have up to 50 meV left. The size correction (after Kumagai and Oba) uses a static permittivity of 20 to 36 by axis.", "The band edges are HSE06's, by our DFT code, 5.7 eV apart. Aligned by the mean electrostatic potential, HSE06's valence-band top lies 1.07 eV below r²SCAN's, and its conduction-band bottom 0.41 eV above r²SCAN's, whose gap is 4.19 eV with the supercell's settings. These values leave out spin–orbit coupling, which narrows the ground state's gap by 0.84 eV. Unless it is said below, a deep level stays put while those edges move, so its depth changes by that edge's shift.", "Only the nearest neighbours are listed, so longer bonds may be left out.", "The remaining notes are on the crystal's structure and ground state.", "r²SCAN puts Cu's and Ag's filled d levels too high, so such a compound's gap is typically 1 to 2 eV too narrow, and can close.", "With spin–orbit coupling a gap in r²SCAN is usually too narrow, so it needn't be nearer the real one than the gap without."], "caution": "Some of these results are doubtful; see the notes after them.", "structure": {"cell": {"a": 9.093, "c": 6.043}, "sites": [["Ag", "2a", 0, 0, 0], ["Bi", "8g", 0.0618, 0.2976, 0.5095], ["F", "2c", 0, 0.5, 0.25], ["F", "8g", 0.0665, 0.3588, 0.8935], ["F", "8g", 0.0834, 0.8588, 0.6871], ["F", "8g", 0.1204, 0.7704, 0.2765]], "relaxed_in": "r²SCAN", "starting_structure": "a guess, made by putting other elements into another crystal's structure, and relaxing or resizing it with learned potentials"}, "values": {"stable_charges": null, "transition_levels": null, "formation_energy_with_fermi_level_at_valence_band_top_eV": null, "formation_energy_with_fermi_level_in_mid_gap_eV": null}, "ground_state": {"method": "r²SCAN", "program": "our DFT code", "energy_above_hull_meV_per_atom": 0, "magnetic_order": "none"}, "notes_on_the_results": {"notes": ["The defect's levels aren't settled, since at a charge of +3, +2 and +1 a run didn't finish or didn't settle.", "The study goes on without counting those runs of the defect, so none of the numbers below is settled. That leaves no calculated state at a charge of +2 and +1, though one there may be stable. It may lie far lower, so any formation energy below may be far too high, and any charge beyond those that were calculated is a guess. As the Fermi level rises through the gap, the defect's charge goes from +3 to +2, then +1, then 0. (+3/+2) isn't settled: at a charge of +2, a state that holds its electron may be missing. (+2/+1) isn't settled: at a charge of +2, a state that holds its electron may be missing. (+1/0) isn't settled: at a charge of +1, a state that holds its electron may be missing. It isn't known whether the defect can turn negative.", "At a charge of +3, it has 6 F at 1.67 to 1.82 Å, where Bi had 9 F at 2.22 to 2.67 Å (of which 3 F are now 3.10 to 3.39 Å away), and lies 0.7 Å off the site, and one F atom has moved 2.2 Å towards the defect's site.", "Formation energy, not settled: 9.25 eV with the Fermi level in mid-gap (0.76 eV at the valence-band top and 17.30 eV or less at the conduction-band bottom), under the conditions of growth that favour the defect most, with chemical potentials, counted from the elements at 0 K, of −5.22 eV for Cr and −3.26 eV for Bi, in equilibrium with solid CrF₃ from the Materials Project and solid Ag₂CrF₅ from Alexandria.", "At a charge of +3, +2 and +1 at least one starting structure didn't settle, or rearranged the whole cell, and is left out. Where Cr has a partly filled d or f shell, its levels are less sure, since r²SCAN misplaces such a shell. At a charge of +3 a state with two unpaired electrons lay lowest in PBEsol, but had some of its charge in a band. So the one that was kept, with no unpaired electrons, may be an excited state, and that charge more stable than it seems. Not every starting structure settled in the search for a distortion that traps an electron at a charge of +3, so a lower state at a charge of +2 may have been missed.", "These further numbers aren't settled. With a calculated band mass of 3.3 free-electron masses, a hydrogen-like model would bind the electron at a charge of +2 by roughly 0.46 eV, though it doesn't hold for so tight an orbit."]}, "run_times": {"this_property": ["Our DFT code, r²SCAN single point (18 atoms, 45 k-points): 11 s on 4 vCPUs (AMD EPYC).", "Our DFT code, HSE06 single point with band energies (18 atoms, 3×3×3 k-mesh, bands at 3 k-points): 54 s on 16 vCPUs (AMD EPYC).", "Our DFT code, r²SCAN single point with band energies (18 atoms, 5×5×5 k-mesh, bands at 4 k-points): 29 s on 4 vCPUs (Intel Xeon).", "Our DFT code, r²SCAN DFPT Γ-point phonons, permittivity and Born charges with their ground state (18 atoms, 45 k-points, further k-points of its own for the field's response): 49 s on 16 vCPUs (AMD EPYC).", "pydefect, finite-size charge corrections, 5 runs: 2 to 3 s each on 4 vCPUs (AMD EPYC), summing to 13 s.", "Its runs, timed or not, include those on the perfect crystal, and any on an element, but not those behind its hull of competing phases."]}}